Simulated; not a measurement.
{"formula": "C10H10LiNO3", "space_group": "C2", "property": "band gap under pressure", "method": {"name": "r²SCAN+rVV10, from cells of slightly less and more volume with the shape and atoms relaxed, at 0 K", "program": "dft", "known_error": "In our tests of r²SCAN on nine mostly stiff crystals without moments, the gap's dE/d ln V was on average 1.0 eV from the measured one and its dE/dP 7 meV per GPa, though a soft crystal's error per GPa can be many times that."}, "notes": ["Its molecules, chains or layers are only weakly bound to one another, so the modulus, and any slope per GPa, is rough.", "The remaining notes are on the crystal's structure and ground state.", "The gap in r²SCAN+rVV10 is typically 20 to 30% too narrow, by our tests."], "values": {"gap_slope_with_pressure_meV_per_GPa": -83.0, "gap_slope_with_log_volume_eV": 1.2, "least_direct_gap_slope_with_log_volume_eV": 1.3, "hydrostatic_bulk_modulus_GPa": 14.4}, "structure": {"cell": {"a": 14.362, "b": 5.045, "c": 13.557, "beta": 112.73}, "sites": [["Li", "4c", 0.1913, 0.0058, 0.01], ["C", "4c", 0.0045, 0.2224, 0.7492], ["C", "4c", 0.0043, 0.3752, 0.1583], ["C", "4c", 0.0959, 0.5121, 0.9105], ["C", "4c", 0.127, 0.7083, 0.626], ["C", "4c", 0.1297, 0.524, 0.549], ["C", "4c", 0.154, 0.6041, 0.2873], ["C", "4c", 0.1943, 0.6949, 0.7305], ["C", "4c", 0.2018, 0.3278, 0.5792], ["C", "4c", 0.2271, 0.8093, 0.3145], ["C", "4c", 0.2297, 0.9953, 0.2347], ["O", "4c", 0.0952, 0.7571, 0.9217], ["O", "4c", 0.166, 0.9824, 0.138], ["O", "4c", 0.1716, 0.3619, 0.9506], ["N", "4c", 0.0844, 0.5733, 0.1921], ["H", "4c", 0.0219, 0.2341, 0.1064], ["H", "4c", 0.0239, 0.3532, 0.6958], ["H", "4c", 0.0637, 0.0756, 0.7824], ["H", "4c", 0.0652, 0.1162, 0.2963], ["H", "4c", 0.0709, 0.8655, 0.6022], ["H", "4c", 0.075, 0.5366, 0.4675], ["H", "4c", 0.0871, 0.7145, 0.1378], ["H", "4c", 0.1556, 0.4659, 0.3493], ["H", "4c", 0.1926, 0.8372, 0.7898], ["H", "4c", 0.2055, 0.1828, 0.5214]], "relaxed_in": "r²SCAN+rVV10", "starting_structure": "a measured one from the Crystallography Open Database"}, "ground_state": {"method": "r²SCAN+rVV10", "program": "dft", "energy_above_hull_meV_per_atom": 158, "band_gap_eV": 2.28, "magnetic_order": "none"}, "notes_on_the_results": {"notes": ["With 2% less and more volume (steps of 0.02 in ln V), and the shape and atoms relaxed, the pressure changes by +0.31 and −0.26 GPa, which is a bulk modulus of 14.4 GPa. Each 1% of volume changes a by 0.27%, b by 0.24% and c by 0.63%, and the angles too.", "The r²SCAN+rVV10 gap changes by −24 meV when squeezed and by +24 meV when stretched, so dE/d ln V is 1.20 eV and dE/dP is −83.0 meV per GPa.", "The least direct gap changes by −27 meV when squeezed and by +26 meV when stretched, so its dE/d ln V is 1.30 eV and its dE/dP is −90.4 meV per GPa.", "The remaining notes are on the crystal's structure and ground state.", "Its volume ends 5% smaller than in the measured structure from which it began. The calculation leaves out thermal and zero-point expansion."]}, "run_times": {"this_property": ["r²SCAN+rVV10 relaxation in a fixed cell, 9 runs (50 atoms, 120 k-points): from 26 s (1 step) to 1.7 min (10 steps) on 16 vCPUs (AMD EPYC), summing to 9.7 min.", "r²SCAN+rVV10 single point with band energies, 3 runs (50 atoms, 25 k-points, bands at 28 k-points): 12 to 14 s each on 16 vCPUs (AMD EPYC), summing to 38 s.", "Together these used 2.8 vCPU-hours."]}}